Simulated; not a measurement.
{"formula": "Ba2AgGe", "space_group": "P2_1/m", "property": "orbital make-up of the electronic states", "method": {"name": "r²SCAN, with Löwdin's projections of the states", "program": "our DFT code", "known_error": "In our tests on 61 crystals, our DFT code and VASP agreed within 0.05 eV on a centre and 1 point on a share nine times in ten, but another choice of orbitals often changes a share by 10 to 60% of itself, and typically moves a centre by 0.1 eV, or by 0.3 for an early metal's d and 0.7 for a metal's p."}, "notes": ["Our DFT code projects the states on free atoms' orbitals, made orthogonal by Löwdin's method, and our own script averages over energy, so counts and shares are approximate.", "A shell's centre is the mean energy of the middle 80% of its filled states, over all its element's atoms, and its marks are the means around their 10% and 90% points. Its count includes its share of the bonds, so a formally empty shell has one too.", "Energies are from the Fermi level, and states are counted down to −12 eV, or −17 for Ba 5p, Ge 4s and Ge 4p. A shell may have gaps between its marks, so its centre is a mean and needn't be a level. Weight in a distant band can pull a mark far out, and the centre too.", "Densities of states are of both spins, and are converged to about 5%, except beside narrow peaks and in dips. Those at the Fermi level are averaged over about 0.1 eV, so beside a steep edge they take in its tail.", "The rest of the states lies in shells that aren't named, such as most elements' outer s, or in no orbital, as between the atoms. Most metals' empty p shells aren't projected on, so their neighbours' counts and shares take in part of that weight.", "The empty d shell of Ba is projected on for the shares, and not for the counts.", "The d shell of Ba is wide enough to take in part of the neighbours' states, so its weight at the Fermi level can be too high.", "These states are calculated without spin–orbit coupling, which would split Ba 5p."], "values": {"filled_shells": {"Ba 5p": {"electrons_per_atom": 6.0, "centre_eV": -14.15, "lower_mark_eV": -14.4, "upper_mark_eV": -14.0}, "Ag 4d": {"electrons_per_atom": 9.9, "centre_eV": -4.88, "lower_mark_eV": -5.0, "upper_mark_eV": -4.6}, "Ge 4s": {"electrons_per_atom": 1.8, "centre_eV": -7.79, "lower_mark_eV": -8.1, "upper_mark_eV": -4.9}, "Ge 4p": {"electrons_per_atom": 4.0, "centre_eV": -1.33, "lower_mark_eV": -3.8, "upper_mark_eV": -0.4}}, "states_at_the_fermi_level_per_eV_per_atom": 0.69, "mean_states_per_eV_per_atom_in_ranges_from_the_fermi_level": {"−1.5 to 0 eV": 0.73, "−0.3 to 0 eV": 0.74, "0 to 0.3 eV": 0.7, "0 to 1.5 eV": 0.87}, "shares_at_the_fermi_level_percent": {"Ba 5d": 49, "Ge 4p": 26, "Ag 4d": 2, "Ge 4s": 1, "the rest": 21}, "states_at_the_fermi_level_per_eV_per_atom_of_its_element": {"Ba 5d": 0.68, "Ag 4d": 0.048, "Ge 4s": 0.037, "Ge 4p": 0.72}}, "structure": {"cell": {"a": 6.617, "b": 4.827, "c": 9.357, "beta": 110.03}, "sites": [["Ba", "2e", 0.2036, 0.25, 0.4314], ["Ba", "2e", 0.7114, 0.25, 0.9271], ["Ag", "2e", 0.6762, 0.25, 0.2733], ["Ge", "2e", 0.15, 0.25, 0.7836]], "relaxed_in": "r²SCAN", "starting_structure": "a calculated one from the Alexandria database"}, "ground_state": {"method": "r²SCAN", "program": "our DFT code", "energy_above_hull_meV_per_atom": 78, "magnetic_order": "none"}, "notes_on_the_results": {"notes": ["Within 1.5 eV of the Fermi level the density of states, per eV and atom and averaged over about 0.1 eV, is highest (1.43) at +1.20 eV. Within 1.5 eV of the Fermi level it is lowest (0.21) at −0.45 eV."]}, "run_times": {"this_property": ["Our DFT code, r²SCAN single point with density of states, 2 runs (8 atoms, 192 k-points, 1,232-point k-mesh for the density of states): 45 to 51 s each on 16 vCPUs (AMD EPYC).", "Of these, the runs added for the analysis of the shells (methods run: r²SCAN) used 12 vCPU-minutes.", "Of these, the runs added for the analysis of the Fermi level (methods run: r²SCAN) used 14 vCPU-minutes.", "A calculation may also rest on runs that weren't added for it."]}}